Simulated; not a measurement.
{"film": "amorphous In–Ga–Zn oxide (In:Ga:Zn = 3:1:2)", "defect": "one added H", "method": "Plane-wave PAW DFT in VASP 6.6.1, with the potentials In_d, Ga_d_GW, Zn, O and H, at 450 eV, in a periodic amorphous cell of about 72 metal atoms, made self-consistent at the one k-point (¼, ¼, ¼). Each run begins with a rough one in PBEsol, which in a charged cell gives a BRMIX warning, as it starts from neutral atoms. Every run is a single point at a structure that r²SCAN relaxed in our DFT code, in a cell that a learned potential had quenched. A defect's structure is a minimum from a search about one site. It needn't be the lowest there, nor its charge the stable one. The cell has one defect for about 100 O, and a uniform background cancels any charge. Its O are matched to the perfect film's by the least movement, which also names any vacant site, and a distance from the defect is from the nearest of that site and its H. r²SCAN and LAK are meta-GGAs, and HSE06 is a screened hybrid. A quadrupole coupling, as NMR sees it, is C_Q = eQV_zz/h, where V_zz is the largest principal value in size of the electric field gradient at the nucleus, with the atoms at rest and no spin. η is that tensor's asymmetry, from 0 to 1, and near 1 the sign of C_Q means little. Q is 2.85783 for ²H, −25.58 for ¹⁷O, 772 for ¹¹⁵In, 107 for ⁷¹Ga and 122 for ⁶⁷Zn, in mb (Pyykkö, Mol. Phys. 116, 1328, 2018), the last good to 8%. The cores are frozen, so their polarisation is left out. The atoms described are any H, any hydroxyl's O, the nearest metal to any H on metal and, where electrons are trapped, the nearby metal or pair of metals whose spheres gain most s electrons in r²SCAN. Beside an H, those must also match the metals that hold the electrons in our DFT code. If that leaves no O or no metal, the most changed one is added, which is that within 4 Å whose 1s level the defect moves most, up or down. In, Ga and Zn count as bonded to O within 2.65, 2.35 and 2.5 Å, and to H within 2.45, 2.2 and 2.25, and H to O within 1.3.", "film's_making": "The film is modelled by 7 cubic, periodic and stoichiometric cells of 168 atoms, with no surface and no hydrogen of their own. A learned potential cooled each from a melt, at 10 K/ps from 1,900 to 700 K, at no pressure. 1 more of this film's cells was dropped for beginning to crystallise. r²SCAN relaxed the cells to zero pressure, though a cube keeps a shear stress of about 1 GPa, and aged them: it put a vacancy (neutral, and +2) or a proton at each O, or a hydride beside each metal atom, relaxed, undid that and relaxed again, and kept any form that was over 0.04 eV lower with no O–O or metal–metal bond. A wider search can still find lower ones. A sputtered or ALD film isn't made so, and its structure may differ.", "known_errors": "Against PySCF's r²SCAN with all electrons in 11 small molecules, the gradients at In, Ga and Zn were on average 10 to 12% too small with the usual potentials, and 2 to 4% with semicore ones, which free the next s and p shells. With either they were about 4% too small at O, and 3% too large at H. In four cells of amorphous InGaZnO₄, semicore potentials raised In's by 10%, Ga's by 9% and Zn's by 4%. No value here is corrected for that. In five defects' cells with the usual potentials, a cutoff of 600 eV or four k-points moved an element's in r²SCAN by under 1% on average. No larger cell was tried, and no second code has repeated a film.", "lab_check": "Against seven measured couplings of Zn, Ga and O in crystalline oxides and hydroxides, r²SCAN's median miss was 20%, which misses our bar of 15%, LAK's 20% and HSE06's 18%. r²SCAN's were 20 to 26% too small at three Ga, 43% at the one Zn, and up to 17% too large at three O. With semicore potentials, which we tried afterwards, its median miss was 18%. We found none at In or H, or in a film.", "series": "Quadrupole couplings: added H atoms in amorphous In–Ga–Zn oxide (In:Ga:Zn = 3:1:2)", "cell": {"name": "cell 1, site 101", "atoms_with_no_defect": "In36 Ga12 Zn24 O96", "side_Å": 12.97, "film's_density_g/cm³": 6.19}, "charge": "−1", "hydrogen_is": "a hydroxyl", "atoms_within_4_Å_of_the_defect_or_described_below,_by_their_numbers_in_this_cell,_xyz_in_Å": "H 168: 0.00 0.00 0.00; O 113: 0.92 0.30 -0.15; O 125: -2.28 -0.06 0.43; In 19: 2.19 -1.44 0.83; O 102: -0.60 -1.95 1.86; In 8: 1.27 2.28 0.93; In 30: 1.19 1.07 -2.33; O 87: -0.79 2.32 1.58; Ga 46: -2.24 1.78 0.59; O 103: -1.96 -0.17 -2.39; Zn 66: -2.24 -0.97 2.16; O 129: 0.99 2.92 -1.22; O 118: 0.72 -0.69 -3.26; Ga 40: -3.17 -0.65 -1.08; O 148: 2.71 -1.83 -1.27; O 95: -2.16 2.62 -1.11; Ga 44: -0.97 -1.45 -3.32; O 153: 1.60 1.83 2.95; In 14: -0.33 1.41 3.68; O 138: 1.68 -3.47 1.00; In 23: -0.45 -3.84 1.01; In 11: 2.48 -0.22 3.51", "about_this_form": ["In r²SCAN this form's highest filled level lies over the conduction edge or within 0.3 eV of it, so in a larger cell the band may take its electrons.", "Its H is bonded as at charge +1, and metals nearby trap the two further electrons. Except in Ga-rich films with no In, such forms nearly always lie over their site's form at +1 in HSE06, even with the Fermi level at the conduction edge."], "nuclei": [{"nucleus": "²H of atom 168", "is": "a hydroxyl's H", "neighbours_(and_how_many_O_each_metal_has)": "nearest O at 0.977 and 2.32 Å; its O has In at 2.29 Å (6 O), In at 2.32 Å (5 O), In at 2.37 Å (4 O)", "C_Q_MHz": {"r²SCAN": 0.271, "LAK": 0.271, "HSE06": 0.272}, "η": {"r²SCAN": 0.01, "LAK": 0.01, "HSE06": 0.01}}, {"nucleus": "¹⁷O of atom 113", "is": "a hydroxyl's O", "neighbours_(and_how_many_O_each_metal_has)": "In at 2.29 Å (6 O), In at 2.32 Å (5 O), In at 2.37 Å (4 O); H at 0.977 Å", "from_the_defect_Å": 0.98, "in_the_perfect_film": "In at 2.06 Å (5 O), In at 2.11 Å (5 O), In at 2.14 Å (6 O)", "moved_from_there_Å": 0.19, "in_the_perfect_film_in_r²SCAN": {"C_Q_MHz": 4.89, "η": 0.18}, "C_Q_MHz": {"r²SCAN": -5.78, "LAK": -6.09, "HSE06": -5.8}, "η": {"r²SCAN": 0.24, "LAK": 0.19, "HSE06": 0.21}}, {"nucleus": "¹¹⁵In of atom 19", "is": "a metal with a share of the trapped electrons", "neighbours": "O at 2.10, 2.19, 2.20 and 2.37 Å; nearest metal In at 2.96 Å", "from_the_defect_Å": 2.75, "in_the_perfect_film": "O at 2.06, 2.06, 2.10, 2.19 and 2.29 Å; nearest metal In at 3.22 Å", "moved_from_there_Å": 0.74, "s_electrons_gained_in_r²SCAN": 0.12, "in_the_perfect_film_in_r²SCAN": {"C_Q_MHz": -240, "η": 0.29}, "C_Q_MHz": {"r²SCAN": 250, "LAK": 257, "HSE06": 269}, "η": {"r²SCAN": 0.56, "LAK": 0.65, "HSE06": 0.63}}, {"nucleus": "¹¹⁵In of atom 11", "is": "a metal with a share of the trapped electrons", "neighbours": "O at 2.15, 2.16, 2.23, 2.27 and 2.30 Å; nearest metal In at 2.96 Å", "from_the_defect_Å": 4.3, "in_the_perfect_film": "O at 2.10, 2.10, 2.17, 2.18, 2.20 and 2.25 Å; nearest metal In at 2.97 Å", "moved_from_there_Å": 0.28, "s_electrons_gained_in_r²SCAN": 0.08, "in_the_perfect_film_in_r²SCAN": {"C_Q_MHz": 147, "η": 0.99}, "C_Q_MHz": {"r²SCAN": 168, "LAK": 177, "HSE06": 185}, "η": {"r²SCAN": 0.26, "LAK": 0.2, "HSE06": 0.23}}], "other_atoms_within_4_Å": {"columns": "the atom (and its neighbours), its distance from the defect in Å, C_Q in MHz in the perfect film in r²SCAN, the same here in r²SCAN, LAK and HSE06, and η here in r²SCAN", "rows": ["O 125 (Ga2Zn) 2.32 5.90 4.63 4.29 4.81 0.65", "O 102 (InZn2, was In2Zn2) 2.76 -2.56 2.75 2.65 2.91 0.79", "In 8 (6 O) 2.77 141 159 158 167 0.32", "In 30 (5 O) 2.83 272 -274 -271 -292 0.45", "O 87 (In2GaZn) 2.92 -2.84 -2.47 -2.32 -2.61 0.38", "Ga 46 (4 O) 2.92 12.6 9.5 9.4 9.8 0.38", "O 103 (Ga2Zn) 3.09 5.35 4.78 4.44 4.98 0.14", "Zn 66 (4 O, was 5 O) 3.26 -14.4 18.5 18.7 18.6 0.40", "O 129 (In3Zn) 3.32 -2.42 1.93 1.79 2.03 0.77", "O 118 (InGaZn) 3.41 6.24 6.34 5.90 6.57 0.56", "Ga 40 (4 O) 3.41 15.7 -12.3 -12.2 -13.0 0.57", "O 148 (In3) 3.51 6.13 6.17 5.77 6.45 0.66", "O 95 (GaZn3) 3.57 -1.96 -2.43 -2.33 -2.55 0.15", "Ga 44 (4 O) 3.75 13.9 12.4 12.4 12.7 0.71", "O 153 (In4) 3.82 2.37 1.95 1.86 2.21 0.81", "In 14 (5 O) 3.96 248 265 263 279 0.32", "O 138 (In3) 3.98 4.21 4.36 4.06 4.70 0.14", "In 23 (5 O) 3.99 276 289 285 307 0.36"]}, "run_times": ["r²SCAN ground state, with core levels and field gradients, in VASP, 2 runs (168 to 169 atoms): 529 to 747 s each on 16 vCPUs (AMD EPYC).", "LAK ground state, with core levels and field gradients, in VASP (169 atoms): 1,051 s on 16 vCPUs (AMD EPYC).", "HSE06 ground state, with core levels and field gradients, in VASP (169 atoms): 3,427 s on 16 vCPUs (AMD EPYC)."]}